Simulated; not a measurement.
{"formula": "Fe4Ni5Pd2", "space_group": "C2/m", "property": "relaxed structure and formation energy", "method": {"name": "r²SCAN", "program": "dft", "known_error": "On magnetic metals in our tests, it missed measured formation enthalpies by 0.08 eV per atom and volumes by 2% on average. Its competing phases and elements may have used any of our builds. Put on one zero, their energies agreed within 0.13 meV per atom in nine of ten, but about one magnetic run in fifty ended in another state."}, "notes": ["A learned potential took the relaxation's first steps, and DFT finished it. No distortion of lower symmetry was looked for, except any that an order of spins or orbitals brings, so the crystal may be unstable against one.", "The hull is built from a list of measured and predicted phases of these elements, in the same method. Most of those were relaxed by a learned potential and then loosely by DFT, which in a few left the potential's cell as it was.", "In our tests the cohesive energies of 22 transition metals missed by 0.4 eV per atom on average, and a compound carries its elements' errors in proportion.", "The states at the Fermi level are averaged over about 0.1 eV.", "A label such as Fe1 counts that element's sites, in the structure's order.", "The formation energy is relative to ferromagnetic bcc Fe, ferromagnetic fcc Ni and fcc Pd (ferromagnetic in r²SCAN, unlike the real metal; the moments lower that metal by about 10 meV per Pd atom).", "Our list of phases has no other structure of this formula, so none was compared.", "r²SCAN puts the magnetic metals Cr, Fe and Co too low in energy beside many of their compounds, so one that has been made can seem unstable, most of all where that element is among its competing phases. In our tests, the formation energies of CoSb, Co₂P, Zr₂Co, HfCo₂, FeGe, FeSi and Cr₃Si lay about 0.1 to 0.2 eV per atom above measured ones, but those of Pt's alloys with Cr or Fe (CrPt₃, FePt, FePt₃ and Fe₃Pt) lay about as far below.", "r²SCAN can give a metal moments that are too large, or that the real one lacks, and can choose the wrong order."], "structure": {"cell": {"a": 13.76, "b": 4.171, "c": 4.628, "beta": 94.72}, "sites": [["Fe", "4i", 0.191, 0, 0.0871], ["Fe", "4i", 0.4585, 0, 0.7214], ["Ni", "2a", 0, 0, 0], ["Ni", "4i", 0.2867, 0, 0.6167], ["Ni", "4i", 0.3681, 0, 0.1327], ["Pd", "4i", 0.1003, 0, 0.5473]], "relaxed_in": "r²SCAN", "before_relaxation": {"source": "a calculated one from the Alexandria database", "space_group": "C2/m", "cell": {"a": 13.928, "b": 4.218, "c": 4.627, "beta": 95.12}, "sites": [["Fe", "4i", 0.1919, 0, 0.0848], ["Fe", "4i", 0.4588, 0, 0.7222], ["Ni", "2a", 0, 0, 0], ["Ni", "4i", 0.2866, 0, 0.6158], ["Ni", "4i", 0.3678, 0, 0.1332], ["Pd", "4i", 0.0999, 0, 0.5468]]}}, "values": {"formation_energy_eV_per_atom": -0.027, "energy_above_hull_meV_per_atom": 102, "cohesive_energy_eV_per_atom": 4.58, "band_gap_eV": 0.0, "states_at_fermi_level_per_eV_per_atom": 0.74, "unenhanced_sommerfeld_coefficient_mJ_per_K2_per_mol_of_atoms": 1.74, "density_g_per_cm3": 9.16, "volume_Å3_per_atom": 12.03, "magnetic_order": "ferromagnetic", "kind_of_order_is_decided_in_this_method": true, "net_moment_μB_per_formula_unit": 16.11, "dimensions_of_bonding": 3, "is_polar": false, "nearest_neighbours_Å": {"Fe–Ni": 2.36, "Fe–Pd": 2.53}, "neighbours": {"Fe1": "8 Ni at 2.43 to 2.69 Å, 2 Pd at 2.56 and 2.70 Å and 2 Fe at 2.80 Å", "Fe2": "6 Ni (5 at 2.36 to 2.49 and 1 at 2.90 Å), 2 Fe at 2.43 and 2.73 Å and 2 Pd at 2.53 Å", "Ni1": "6 Fe (4 at 2.49 and 2 at 2.63 Å), 4 Pd (2 at 2.60 and 2 at 2.78 Å) and 4 Ni at 2.86 Å", "Ni2": "5 Fe at 2.37 to 2.69 Å, 4 Ni (2 at 2.52, 1 at 2.55 and 1 at 2.59 Å) and 3 Pd (1 at 2.56 and 2 at 2.74 Å) [anticuboctahedron]", "Ni3": "6 Fe (1 at 2.36, 4 at 2.43 and 1 at 2.90 Å), 4 Ni (1 at 2.55, 1 at 2.59 and 2 at 2.86 Å) and 2 Pd at 2.57 Å", "Pd": "4 Fe (2 at 2.53, 1 at 2.56 and 1 at 2.70 Å), 7 Ni at 2.56 to 2.78 Å and 1 Pd at 2.76 Å"}, "lowest_mixture_of_other_formulas": [{"formula": "FeNi3", "space_group": "Pm-3m", "share_of_atoms": 0.364, "formation_energy_eV_per_atom": -0.13, "structure_is_from": "the Materials Project"}, {"formula": "FeNi", "space_group": "P4/mmm", "share_of_atoms": 0.364, "formation_energy_eV_per_atom": -0.105, "structure_is_from": "the Materials Project"}, {"formula": "FePd2", "space_group": "I4/mmm", "share_of_atoms": 0.273, "formation_energy_eV_per_atom": -0.161, "structure_is_from": "Alexandria"}], "energy_above_that_mixture_meV_per_atom": 102}, "run_times": {"relaxation_and_ground_state": ["The learned potential PET-OMat, first guess at the structure, which DFT may not use (11 atoms): 9 s on 4 vCPUs (Intel Xeon).", "r²SCAN single point, 2 runs (11 atoms): 24 s (72 k-points, spin-polarised) and 29 s (405 k-points, light settings) on 4 vCPUs (Intel Xeon).", "r²SCAN single point, 32 runs (spin-polarised): from 8 s (11 atoms, 405 k-points, light settings) to 2.0 min (22 atoms, 240 k-points, light settings) on 16 vCPUs, summing to 22 min.", "r²SCAN relaxation, 5 runs (spin-polarised): from 41 s (11 atoms, 288 k-points, 6 steps) to 1.9 min (22 atoms, 144 k-points, 21 steps) on 16 vCPUs (Intel Xeon), summing to 6.7 min.", "r²SCAN single point with band energies, 2 runs (11 atoms, 756 k-points, bands at 209 k-points, spin-polarised): 70 to 88 s each on 16 vCPUs (Intel Xeon).", "Together these used 8.3 vCPU-hours."]}}